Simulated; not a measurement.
{"formula": "Ba2MgWO6", "space_group": "Fm-3m", "property": "a U for most anions' p and metals' d shells, and the gap", "method": {"name": "ACBN0, starting from the crystal as relaxed in r²SCAN", "program": "Octopus 16.4; Quantum ESPRESSO 7.5", "run_in": "PBEsol+U by ACBN0", "as_run": ["Octopus calculated a U, less its J, for each shell below, from its own orbitals and occupations by ACBN0, self-consistently in PBEsol, without spin or spin–orbit coupling and with no atom moved."], "by_quantity": ["band gap: PBEsol with ACBN0's U's"], "in_general": "ACBN0 gives most anions' p shells and most metals' filled or filling d shells a U, from their Hartree–Fock energy, self-consistently in PBEsol without spin–orbit coupling. Its orbitals aren't orthogonalised, which can change gaps by 1 eV. A magnet starts from its ground state's order, and its orbitals' states aren't searched. On 67 crystals, four magnetic, our tests missed measured gaps by 0.5 eV on average, and by up to 2.4. Octopus calculates the U's and the bands, and Quantum ESPRESSO checks the gap with the same U's. Our own scripts read the gaps from them."}, "notes": ["Octopus calculated a U, less its J, for each shell below, from its own orbitals and occupations by ACBN0, self-consistently in PBEsol, without spin or spin–orbit coupling and with no atom moved.", "Hubbard U: W 5d 0.84 and O 2p 7.19 eV. No other shell gets one. A state counts towards a U by its share on that shell, so the U is smaller, often by half, where the shell's band mixes with another.", "The band edges were sought on the k-mesh, and at the ground state's own edges and nearest valleys."], "values": {"band_gap_by_ACBN0_in_eV": 3.83, "mean_U_of_the_most_electronegative_anion's_p_shell_by_ACBN0_in_eV": 7.2}, "structure": {"cell": {"a": 8.113}, "sites": [["Ba", "8c", 0.25, 0.25, 0.25], ["Mg", "4a", 0, 0, 0], ["W", "4b", 0.5, 0.5, 0.5], ["O", "24e", 0.262, 0, 0]], "relaxed_in": "r²SCAN", "starting_structure": "a measured one from the Crystallography Open Database"}, "notes_on_the_results": {"notes": ["Band gap: those U's give 3.83 eV (Quantum ESPRESSO, which checks it, gives 3.86 eV). It is indirect, and the least direct one is 3.90 eV. In plain PBEsol, on the same structure, the gap is 2.93 eV."]}, "run_times": {"this_calculation": ["Octopus, PBEsol ACBN0 self-consistent DFT+U ground state with a second run without U (10 atoms, 4×4×4 k-mesh, 34×34×34 real-space grid): 10 min on 16 vCPUs (AMD EPYC)."]}}